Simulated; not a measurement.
{"formula": "CaZr(PO4)2", "space_group": "Pnma", "property": "spin–orbit splittings at the band edges", "method": {"name": "r²SCAN with spin–orbit coupling", "program": "dft", "known_error": "In our tests on 11 semiconductors with no atom heavier than tellurium, r²SCAN's split-off energies were typically 5% under the measured ones (in Carrier and Wei, arXiv:cond-mat/0403409), while its gaps are usually too narrow, and its spin splittings have had only one test against measurement (Sakano et al., arXiv:1205.3005)."}, "notes": ["The bands, and so the gap, were made self-consistent with spin–orbit coupling, with no atom moved.", "The crystal has an inversion, which with time reversal keeps every level twofold, so no band's spins are split.", "Coordinates of k are in the reciprocal axes of the conventional cell.", "The remaining notes are on the crystal's structure and ground state.", "The gap in r²SCAN is typically 20 to 30% too narrow, by our tests."], "structure": {"cell": {"a": 6.239, "b": 6.736, "c": 14.58}, "sites": [["Ca", "4c", 0.054, 0.25, 0.1484], ["Zr", "4c", 0.1765, 0.25, 0.6089], ["P", "4c", 0.0435, 0.25, 0.3837], ["P", "4c", 0.1328, 0.25, 0.8528], ["O", "4c", 0.1724, 0.25, 0.7494], ["O", "4c", 0.1835, 0.25, 0.2979], ["O", "4c", 0.1991, 0.25, 0.4667], ["O", "4c", 0.3429, 0.25, 0.9045], ["O", "8d", 0.015, 0.5768, 0.1193], ["O", "8d", 0.1085, 0.5693, 0.6131]], "relaxed_in": "r²SCAN", "starting_structure": "a calculated one from the Materials Project"}, "values": {"r²SCAN_gap_without_the_coupling_eV": 5.09, "r²SCAN_gap_with_the_coupling_eV": 5.09, "valence_top_at": "near k = (0.42, 0, 0)", "conduction_bottom_at": "near k = (0, 0.5, 0.46)", "valence_spin_splitting_meV": 0, "valence_spin_splitting_coefficient_α_eV_Å": 0, "conduction_spin_splitting_meV": 0, "conduction_spin_splitting_coefficient_α_eV_Å": 0}, "ground_state": {"method": "r²SCAN", "program": "dft", "energy_above_hull_meV_per_atom": 0, "magnetic_order": "none"}, "notes_on_the_results": {"notes": ["Without the coupling, neither edge is a threefold level that lies clear of the other bands, so no split-off energy is given."]}, "run_times": {"this_property": ["r²SCAN+SOC single point with band energies (48 atoms, 18 k-points, with a search for the band edges over many further k-points): 50 s on 16 vCPUs (AMD EPYC)."]}}